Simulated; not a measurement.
{"formula": "ScHBrCl", "space_group": "P-6m2", "property": "effective masses", "method": {"name": "r²SCAN+rVV10 without spin–orbit coupling or phonons, as the bare bands' conductivity masses, averaged over each edge's carriers at 300 K", "program": "The DFT code and BoltzTraP2 26.3.1"}, "notes": ["A carrier's mass is the harmonic mean over directions.", "The distance to the next band is the least at one k-point, among the states within 0.1 eV of the edge.", "Coordinates of k are in the reciprocal axes of the conventional cell.", "The remaining notes are on the crystal's structure and ground state.", "The gap of a halide in r²SCAN+rVV10 is typically 25 to 35% too narrow, by our tests."], "caution": "Some of these results are doubtful; see the notes after them.", "structure": {"cell": {"a": 3.528, "c": 13.363}, "sites": [["Sc", "1a", 0, 0, 0], ["Sc", "1b", 0, 0, 0.5], ["H", "1c", "1/3", "2/3", 0], ["H", "1f", "2/3", "1/3", 0.5], ["Br", "2h", "1/3", "2/3", 0.3614], ["Cl", "2i", "2/3", "1/3", 0.1257]], "relaxed_in": "r²SCAN+rVV10", "starting_structure": "a calculated one from the Open Quantum Materials Database"}, "values": {"electron_mass_mₑ": 4.5, "electron_masses_by_direction_mₑ": {"in the ab plane": 3.1, "along c": 36}, "electron_density_of_states_mass_mₑ": 7.3, "effective_density_of_conduction_states_at_300_K_per_cm3": 5e+20, "conduction_bottom_at": "Γ", "distance_to_the_next_conduction_band_eV": 0.0, "hole_mass_mₑ": 2.1, "hole_masses_by_direction_mₑ": {"in the ab plane": 1.9, "along c": 2.8}, "hole_density_of_states_mass_mₑ": 3.8, "effective_density_of_valence_states_at_300_K_per_cm3": 1.9e+20, "valence_top_at": "near k = (0.04, 0.03, 0)", "distance_to_the_next_valence_band_eV": 0.52}, "ground_state": {"method": "r²SCAN+rVV10", "program": "dft", "energy_above_hull_meV_per_atom": 5, "magnetic_order": "none"}, "notes_on_the_results": {"notes": ["Two bands meet at the conduction bottom, to within 5 meV."], "on_the_method": {"known_error": "We have no test on bands as narrow as its electrons', whose masses depend strongly on the functional, and whose real carriers often hop as small polarons, while in our tests the holes' masses of nine semiconductors were 13% off HSE06's."}}, "run_times": {"this_property": ["r²SCAN+rVV10 single point with band energies, 4 runs (8 atoms, 98 k-points): from 5 s (bands at 1 k-point) to 10 s (bands at 119 k-points) on 4 vCPUs (AMD EPYC), summing to 31 s.", "r²SCAN+rVV10 single point with band energies, 2 runs (8 atoms, 98 k-points, bands at 320 k-points): 6 to 8 s each on 16 vCPUs (AMD EPYC).", "BoltzTraP2, band interpolation and Boltzmann transport (8 atoms, 6 bands, 250 irreducible k-points): 5 s on 4 vCPUs (Intel Xeon).", "Together these used 6.1 vCPU-minutes."]}}